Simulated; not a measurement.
{"formula": "Li2PaSnSe4", "space_group": "P2/m", "property": "electric field gradients and quadrupole couplings", "method": {"name": "r²SCAN", "program": "dft", "known_error": "In our tests on 74 crystals, none a known magnet or with a U, 83 quadrupole couplings lay typically 10% from the measured ones, but small ones can be far off, and in four salts with nearly degenerate d orbitals Fe's Mössbauer splittings were mostly 1.6 to 3 times too large."}, "notes": ["The gradients are for atoms at rest. Vzz is the tensor's principal value of largest size. A coupling is the size of eQVzz/h, for the isotope's tabulated quadrupole moment Q (Stone, IAEA, INDC(NDS)-0833, 2021). A site's number counts its element's sites in the structure's order.", "Spin–orbit coupling is left out, which can move the gradients at and beside Pa and Sn. In our tests it moved some heavy elements' by next to nothing, and Bi's in Bi₂Se₃ by over half.", "The gradients are those of the magnetic state, whose order, uneven filling of the orbitals or slight distortion can give a site a gradient or an asymmetry that the structure's symmetry forbids. Where it makes a site's atoms differ, the largest is given. An NQR line leaves out the hyperfine field of that order, which would split it.", "The remaining notes are on the crystal's structure and ground state.", "A partly filled 5f shell has several states in r²SCAN, and a calculation can end in one that is up to 0.1 eV per atom above the lowest, with another gap and another ranking of the magnetic orders.", "r²SCAN puts the filled 5f levels of protactinium too high and the empty ones too low, so the real gap may be much wider than r²SCAN's.", "r²SCAN can choose the wrong magnetic order, or give one to a crystal that really has none."], "caution": "Some of these results are doubtful; see the notes after them.", "values": {"sites": {"Li1": {"Vzz_1e21_V_per_m2": 0.027, "asymmetry": 0.69, "Vzz_axis": "towards a neighbouring Se", "isotope": "7Li", "quadrupole_coupling_size_MHz": 0.027, "highest_NQR_line_MHz": 0.014}, "Li2": {"Vzz_1e21_V_per_m2": -0.028, "asymmetry": 0.95, "Vzz_axis": "along c", "isotope": "7Li", "quadrupole_coupling_size_MHz": 0.027, "highest_NQR_line_MHz": 0.015}, "Pa": {"Vzz_1e21_V_per_m2": null}, "Sn": {"Vzz_1e21_V_per_m2": 2.57, "asymmetry": 0.31}, "Se1": {"Vzz_1e21_V_per_m2": 6.15, "asymmetry": 0.04}, "Se2": {"Vzz_1e21_V_per_m2": -9.05, "asymmetry": 0.11}}}, "structure": {"cell": {"a": 6.854, "b": 4.173, "c": 7.344, "beta": 110.21}, "sites": [["Li", "1a", 0, 0, 0], ["Li", "1f", 0, 0.5, 0.5], ["Pa", "1e", 0.5, 0.5, 0], ["Sn", "1g", 0.5, 0, 0.5], ["Se", "2m", 0.2454, 0, 0.7564], ["Se", "2n", 0.246, 0.5, 0.2327]], "relaxed_in": "r²SCAN", "starting_structure": "a calculated one from the Alexandria database"}, "ground_state": {"method": "r²SCAN", "program": "dft", "energy_above_hull_meV_per_atom": null, "magnetic_order": "antiferromagnetic"}, "notes_on_the_results": {"notes": ["In 10²¹ V/m², Vzz comes out as −15.2 (asymmetry 0.63) at Pa. That isn't given as a value, since the f shell may be partly filled, and this calculation can't be relied on for which of its orbitals are filled.", "Where the asymmetry is near 1, Vzz's sign and axis say little.", "The remaining notes are on the crystal's structure and ground state.", "The ground state's moments on protactinium are the spins alone, without the orbital moments that spin–orbit coupling brings. The real moments on protactinium, and their order, may be quite different, or they may vanish.", "The f electrons can settle in several states here, and a plain start needn't reach the lowest. So after a first relaxation and search of the magnetic orders, the DFT code searched for it, on coarse settings and with no symmetry imposed. The r²SCAN structure and order were then found again, starting from that search's orbitals. A lower state may still exist, as in a larger cell. The crystal isn't compared with competing phases, since their orbitals weren't searched in that way. The ground state wasn't run with spin–orbit coupling, since such a run can't be started from chosen orbitals here."]}, "run_times": {"this_property": ["r²SCAN single point with electric field gradients (16 atoms, 120 k-points, spin-polarised): 11 min on 4 vCPUs (Intel Xeon)."]}}